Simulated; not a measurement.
{"formula": "RbTlMnBr6", "space_group": "P-31c", "property": "magnetocrystalline anisotropy and orbital moments", "method": {"name": "r²SCAN with spin–orbit coupling, in the projected form, by second variation", "program": "dft", "known_error": "On insulators with first-row d³ or high-spin d⁵ ions in our tests, it missed the measured anisotropy by up to 0.35 meV per magnetic atom. On eight of those in the DFT code, second variation missed by up to 0.13 meV, which was half of that crystal's measured value, and gave the wrong sign for one with a tiny anisotropy. r²SCAN has no unique form for spins that can tilt. On 60 random magnets with small cells, in the DFT code but with older PAW data and coarser k-meshes, the spin–orbit part in its multicollinear form, which we trust less, differed from the projected form's by a median of 21%, and had the other sign for 6. In the projected form, second variation came within 10% of self-consistent runs for 56 of the 58 of those that had both."}, "notes": ["With so heavy an element, second variation can be a third off a self-consistent result.", "The anisotropy is for 0 K, and includes the dipolar energy. We haven't tested the orbital moments against measurements.", "The remaining notes are on the crystal's structure and ground state.", "In our tests on five chlorides and bromides, the gap in r²SCAN with a U was up to 1.5 eV too narrow.", "r²SCAN+U+rVV10 can choose the wrong magnetic order, or give one to a crystal that really has none."], "caution": "Some of these results are doubtful; see the notes after them.", "values": {"anisotropy_constant_MJ_per_m3": -0.14, "anisotropy_energy_meV_per_magnetic_atom": -0.28, "easy_plane_at_right_angles_to": "c", "direction_is_clear_of_the_known_error": false, "spin_magnetisation_T": 0.11, "orbital_moments_μB": {"spins along c": {"Mn": 0.042, "Br": 0.011}, "spins along [1 −1 0]": {"Mn": 0.047, "Br": 0.015}}}, "structure": {"cell": {"a": 7.985, "c": 11.379}, "sites": [["Rb", "2b", 0, 0, 0], ["Tl", "2c", "1/3", "2/3", 0.25], ["Mn", "2d", "2/3", "1/3", 0.25], ["Br", "12i", 0.0775, 0.4146, 0.6246]], "relaxed_in": "r²SCAN+U+rVV10 (U = 1.7 eV on Mn)", "starting_structure": "a calculated one from the Alexandria database"}, "ground_state": {"method": "r²SCAN+U+rVV10", "program": "dft", "energy_above_hull_meV_per_atom": 186, "magnetic_order": "ferromagnetic"}, "notes_on_the_results": {"notes": ["Spin–orbit coupling is added to the collinear state by second variation. In r²SCAN the spin moments within atomic spheres are Mn 3.23, Br −0.05 μB. This calculation leaves out the U, so its moments and gap differ from the ground state's. Without spin–orbit coupling, and on a rough k-mesh, the gap is about 0.8 eV.", "The spins come out lying in the plane at right angles to c. Along c they cost 0.277 meV per magnetic atom more, so K = −0.141 MJ/m³. In our tests on insulators semilocal functionals have missed by as much as this K, so which direction is easiest is in some doubt.", "In meV per magnetic atom, the energy along [1 −1 0] less that along c is made of −0.279 from spin–orbit coupling in second variation and +0.002 from the dipolar fields between the atoms (without a sample's shape). Half the change in each element's spin–orbit energy is Rb −0.001, Tl +0.012, Mn +0.110, Br −0.372. That splits what two elements cause together equally between them, and would add up to the first part if second order were exact.", "Orbital moments are means over a site's atoms, projected on orthogonalised (Löwdin) atomic orbitals, in second variation, and positive where parallel to the atom's spin.", "The anisotropy field 2|K|/M would be 3.19 T, but no field, magnetic hardness or energy product is given as a value where μ₀M is under 0.2 T.", "The dipolar part is summed over the spin density of the run without spin–orbit coupling. It leaves out each atom's field on itself, taking an atom to be all the points that lie nearest to it.", "In its projected form, r²SCAN sees the spin density only along the direction that is being tested, so a tilt of the spins away from that direction has no exchange field.", "The finest k-mesh has 192 points, with a smearing of 0.05 eV. The directions are compared by their free energies at that smearing. The PAW data and the cutoff, of 528 eV, are the defaults of the DFT code."]}, "run_times": {"this_property": ["r²SCAN single point (18 atoms, 24 k-points, spin-polarised): 15 s on 8 vCPUs (Intel Xeon).", "NumPy and SciPy, dipolar sum over the spin density: 22 s on 8 vCPUs (Intel Xeon).", "r²SCAN single point with force-theorem magnetic anisotropy, continued from the converged state, 2 runs (18 atoms, 24 k-points, spin-polarised): 43 s and 1.9 min (192-point k-mesh for the non-self-consistent bands) on 8 vCPUs (Intel Xeon).", "Together these used 26 vCPU-minutes."]}}